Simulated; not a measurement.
{"formula": "Ba8RhPt2Zn", "space_group": "P2/m", "property": "Bader charges", "method": {"name": "r²SCAN, with Bader's analysis of the density", "program": "our DFT code", "known_error": "In our tests on over 100 crystals, our DFT code's and VASP's mean charges of an element differed by 0.01 e in the median, and by about 0.3 e at most, in perchlorates, where our DFT code's match a calculation with all the electrons."}, "notes": ["Sites are numbered by element in the order of the structure's list, and are given only where an element's atoms differ by 0.05 e or more.", "A Bader charge is not an oxidation state: in a salt it's usually smaller, and in an alloy it also counts how the atoms share the space.", "Our own script averages the atoms' charges, and gives any maximum of the density on a bond between two like atoms of a non-metal or metalloid to those atoms.", "Electrons between the atoms, as in an electride, count as an atom's unless the density has a maximum there.", "The values leave out spin–orbit coupling."], "caution": "The crystal's structure or ground state is in some doubt; see the notes after the results.", "values": {"mean_charges_e": {"Ba": 0.92, "Rh": -1.99, "Pt": -1.88, "Zn": -1.59}, "charges_of_unlike_sites_e": {"Ba1": 0.88, "Ba2": 0.98, "Ba3": 0.9}, "mean_basin_volumes_Å3": {"Ba": 42.2, "Rh": 47.5, "Pt": 49.1, "Zn": 57.9}}, "structure": {"cell": {"a": 7.532, "b": 9.474, "c": 7.581, "beta": 90.95}, "sites": [["Ba", "2m", 0.286, 0, 0.6975], ["Ba", "2n", 0.3067, 0.5, 0.6781], ["Ba", "4o", 0.21, 0.2302, 0.1943], ["Rh", "1a", 0, 0, 0], ["Pt", "2l", 0.5, 0.2451, 0.5], ["Zn", "1b", 0, 0.5, 0]], "relaxed_in": "r²SCAN", "starting_structure": "a calculated one from the Alexandria database"}, "ground_state": {"method": "r²SCAN", "program": "our DFT code", "energy_above_hull_meV_per_atom": 71, "magnetic_order": "ferromagnetic", "kind_of_order_is_decided_in_this_method": false}, "notes_on_the_results": {"notes": ["The remaining notes are on the crystal's structure and ground state.", "The magnetic order is undecided, since no order with opposed spins was tried. DFT often gives a metal weak moments that the real one lacks, so this one's may not be real."]}, "run_times": {"this_property": ["Our DFT code, r²SCAN single point with Bader charges, 2 runs (12 atoms, 160 k-points, spin-polarised): 4.3 to 13 min each on 16 vCPUs (AMD EPYC)."]}}